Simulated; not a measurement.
{"formula": "ScPdZnGa", "space_group": "F-43m", "property": "optical response and colour of a metal", "method": {"name": "r²SCAN", "program": "dft", "known_error": "In our tests on 21 metals, its reflectance near 633 nm missed the measured one by 4 percentage points in the median, but by 19 to 28 in copper, TiN and AuAl₂, and in an earlier test by 38 in VN."}, "notes": ["The spectrum is that of independent particles, without local fields or spin–orbit coupling. The free electrons' damping isn't calculated, but taken as 0.1 eV. The transitions between bands are smeared by 0.1 eV, and their lifetimes, which would smooth peaks and dips, are left out.", "A reflectance is a flat surface's at normal incidence, and the colour is that of its mirror reflection in daylight. They and ε are means over polarisations. The film is free-standing and has that mean ε, and the sunlight is AM1.5G. The sphere is far smaller than the wavelength, and a value for a range is a mean over photon energy.", "The lowest plasmon is taken as the first energy at which ε₁ rises through zero with an ε₂ under 2, or under 5 if that zero is sharp. The strongest peak of energy loss can lie far higher. Over 8 eV ε₁ often grazes zero, so the plasmon can be many eV wide, and another zero could have counted. Its energy hasn't been tested against measurement."], "structure": {"cell": {"a": 6.311}, "sites": [["Sc", "4a", 0, 0, 0], ["Pd", "4b", 0.5, 0.5, 0.5], ["Zn", "4c", 0.25, 0.25, 0.25], ["Ga", "4d", 0.75, 0.75, 0.75]], "relaxed_in": "r²SCAN", "starting_structure": "a calculated one from the Open Quantum Materials Database"}, "values": {"unscreened_plasma_energy_of_free_electrons_eV": 4.4, "lowest_plasmon_eV": 14.21, "interband_onset_eV": null, "reflectance_percent": {"450 nm": 36, "550 nm": 48, "633 nm": 57, "650 nm": 56}, "permittivity_at_633_nm": {"ε1": -2.8, "ε2": 20}, "interband_ε2": {"0.5 eV": 39, "0.75 eV": 21, "1 eV": 15, "1.25 eV": 13, "1.5 eV": 15, "2 eV": 19, "3 eV": 8.8, "5 eV": 13}, "plasmonic_quality_−ε1/ε2_at_633_nm": 0.13, "colour_CIELAB": {"L*": 75, "a*": 5, "b*": 14, "C*": 15}, "sunlight_absorbed_by_an_opaque_piece_percent": 49, "daylight_through_a_10_nm_film_percent": 34, "absorption_of_a_small_sphere_in_water_um2_per_um3": {"400 to 700 nm": 19, "700 to 1350 nm": 6.8}, "mean_interband_ε2_from_800_to_2500_nm": 18}, "ground_state": {"method": "r²SCAN", "program": "dft", "energy_above_hull_meV_per_atom": 79, "magnetic_order": "none"}, "notes_on_the_results": {"notes": ["The mean ε₁ first rises through zero at 1.20 eV, but with an ε₂ of 14 that is too damped to count as a plasmon. The lowest zero that is sharp, or has little loss, is the plasmon at 14.21 eV.", "Up to 8 eV, the mean ε₂ of the transitions between bands has local peaks of 25 at 1.8 eV and 15 at 4.3 eV. It is already over 1 at 0.3 eV, the lowest energy that is looked at, so no onset is given. A clear window, in which it stays under 1 just above the plasmon, is looked for only where the plasmon lies under 5 eV.", "Between 0.5 and 5 eV, a small sphere of it in water absorbs with its most prominent peak at 3.48 eV, where its cross-section for each volume is 24 μm² per μm³ and ε is 4.2 + 9.0i. By 5 eV that cross-section has risen further, to 42. The sphere's plasmon needs ε₁ near −3.5 and a small ε₂."]}, "run_times": {"this_property": ["r²SCAN single point with independent-particle optics (4 atoms, 1,024 k-points, 58 bands, k·p interpolation between the k-points): 20 s on 4 vCPUs (AMD EPYC)."]}}